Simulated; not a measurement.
{"formula": "Ba2Ca2Bi2O", "space_group": "I4/mmm", "property": "band gap under pressure", "method": {"name": "r²SCAN+rVV10, from cells of slightly less and more volume with the shape and atoms relaxed, at 0 K", "program": "dft", "known_error": "In our tests of r²SCAN on nine mostly stiff crystals without moments, the gap's dE/d ln V was on average 1.0 eV from the measured one and its dE/dP 7 meV per GPa, though a soft crystal's error per GPa can be many times that."}, "notes": ["The remaining notes are on the crystal's structure and ground state.", "The ground state's two gaps alone don't show whether spin–orbit coupling has inverted the bands.", "Without spin–orbit coupling, the gap in r²SCAN+rVV10 of a compound of Pb, Bi or Po can be far wider than the real one, as it is in PbTe and Bi₂Te₃.", "With spin–orbit coupling a gap in r²SCAN+rVV10 is usually too narrow, unless the bands are inverted, so it needn't be nearer the real one than the gap without."], "caution": "Some of these results are doubtful; see the notes after them.", "structure": {"cell": {"a": 4.935, "c": 17.82}, "sites": [["Ba", "4e", 0, 0, 0.1639], ["Ca", "4c", 0, 0.5, 0], ["Bi", "4e", 0, 0, 0.372], ["O", "2a", 0, 0, 0]], "relaxed_in": "r²SCAN+rVV10", "starting_structure": "a calculated one, made by putting other elements into a structure from the Materials Project or the Crystallography Open Database and relaxing it with the learned potential PET-OMat"}, "values": {"gap_slope_with_pressure_meV_per_GPa": -57.0, "gap_slope_with_log_volume_eV": 2.39, "least_direct_gap_slope_with_log_volume_eV": 2.39, "hydrostatic_bulk_modulus_GPa": 42.0}, "ground_state": {"method": "r²SCAN+rVV10", "program": "dft", "energy_above_hull_meV_per_atom": 0, "band_gap_eV": 0.65, "band_gap_with_spin_orbit_eV": 0.1, "magnetic_order": "none"}, "notes_on_the_results": {"notes": ["With 2% less and more volume (steps of 0.02 in ln V), and the shape and atoms relaxed, the pressure changes by +0.88 and −0.80 GPa, which is a bulk modulus of 42.0 GPa. Each 1% of volume changes a by 0.30% and c by 0.41%.", "The r²SCAN+rVV10 gap changes by −49 meV when squeezed and by +47 meV when stretched, so dE/d ln V is 2.39 eV and dE/dP is −57.0 meV per GPa.", "The gap stays direct, so the least direct gap has nearly the same slope.", "Spin–orbit coupling more than halves the gap in r²SCAN+rVV10, so these values, which leave it out, may be far off."]}, "run_times": {"this_property": ["r²SCAN+rVV10 relaxation in a fixed cell, 5 runs (7 atoms, 243 k-points): from 7 s (2 steps) to 10 s (3 steps) on 16 vCPUs (AMD EPYC), summing to 42 s.", "r²SCAN+rVV10 single point with band energies, 3 runs (7 atoms, 100 k-points, bands at 27 k-points): 8 to 10 s each on 4 vCPUs (AMD EPYC), summing to 27 s.", "Together these used 13 vCPU-minutes."]}}